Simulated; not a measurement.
{"formula": "TiVSe2I2", "space_group": "Imm2", "property": "band gap", "method": {"name": "HSE06, without phonons or spin–orbit coupling", "program": "dft", "known_error": "In our tests on 44 magnetic insulators of 3d metals, HSE06 missed the measured gap, mostly an edge of absorption, by 0.7 eV on average, and was usually too wide."}, "notes": ["The least direct gap is taken within one spin.", "HSE06's band edges were sought on its k-mesh, at points where the ground state's bands lie at or near their edges, and where its own levels pointed to a narrower gap. So a place that symmetry doesn't fix is usually taken from those bands, and is only rough.", "HSE06 can hold up moments and open a false gap in a compound that is really a metal, as many with one d electron or a mixed valence are.", "HSE06 with spin–orbit coupling isn't set up here for magnets.", "Spin–orbit coupling, which is left out, may change this gap.", "Coordinates of k are in the reciprocal axes of the conventional cell.", "The remaining notes are on the crystal's structure and ground state.", "r²SCAN+rVV10 can choose the wrong magnetic order, or give one to a crystal that really has none."], "values": {"band_gap_eV": 1.39, "gap_type": "indirect", "valence_top_at": "zone-boundary point k = (0.5, 0.5, 0)", "conduction_bottom_at": "zone-boundary point k = (0, 0, 1)", "least_direct_gap_eV": 1.53, "least_direct_gap_at": "near k = (0.55, 0, 0)", "band_gap_with_spin_orbit_eV": null}, "structure": {"cell": {"a": 7.6, "b": 7.67, "c": 10.869}, "sites": [["Ti", "4d", 0, 0.2062, 0], ["V", "4c", 0.2116, 0, 0.2152], ["Se", "4c", 0.2484, 0, 0.9803], ["Se", "4d", 0, 0.25, 0.2248], ["I", "4c", 0.2502, 0, 0.4758], ["I", "4d", 0, 0.2572, 0.7295]], "relaxed_in": "r²SCAN+rVV10", "starting_structure": "a calculated one, made by putting other elements into a structure from the Materials Project or the Crystallography Open Database and relaxing it with the learned potential PET-OMat"}, "ground_state": {"method": "r²SCAN+rVV10", "program": "dft", "energy_above_hull_meV_per_atom": 16, "band_gap_eV": 0.41, "band_gap_with_spin_orbit_eV": 0.41, "magnetic_order": "ferromagnetic"}, "notes_on_the_results": {"notes": ["Both edges belong to the majority spin."]}, "run_times": {"this_property": ["HSE06 single point with band energies (12 atoms, 3×3×3 k-mesh, bands at 7 k-points, spin-polarised): 65 s on 16 vCPUs (Intel Xeon)."]}}